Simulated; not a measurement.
{"material": "Fm-3m CaF₂(110) on Fm-3m Al(110)", "what": "A dielectric film's permittivity, and the inverse capacitance of its ideal interface, calculated in r²SCAN+rVV10", "check_against_measurements": "The interface capacitance from this method failed its check against measurements, so it is only an ideal, abrupt interface's and shouldn't be taken for a real device's. On six measured capacitors it did worse than guessing, being about 60 m²/F too low for two of amorphous Al₂O₃, for which sapphire stood in, and from 7 too low to 9 too high for the others. The permittivities were far better than guessing, but also missed the bars that were set beforehand: the static one through a few crystals with soft modes, and the electronic one narrowly.", "cell": {"method": "Both lattices are from r²SCAN+rVV10 in VASP, and the electrode is strained to fit the film. This is the pair's smallest fit, whose faces needn't be those that would grow. The learned potential PET-MAD, with D3's dispersion, relaxed 32 placings and chose the endings and how the two lie. r²SCAN+rVV10 in our DFT code then relaxed the stack to 0.01 eV/Å, within any symmetry that it nearly had, and with the electrode's last 3 Å held where that potential left it. The DFT runs have no spin. It wasn't searched for unstable modes, and nothing tests whether the two would react.", "film": {"bulk_lattice_lengths_A": [5.427, 5.427, 5.427], "atoms": 33, "thickness_between_outer_atoms_A": 19.5, "plane_at_the_interface_before_relaxing": "1 Ca and 2 F"}, "electrode": {"bulk_lattice_lengths_A": [3.978, 3.978, 3.978], "atoms": 14, "thickness_between_outer_atoms_A": 8.9, "plane_at_the_interface_before_relaxing": "2 Al", "strain_in_the_plane": "−3.5% and −3.5%"}, "shortest_distance_across": "1.90 Å, from the electrode's Al to the film's F"}, "definitions": "The permittivity is along the film's normal. For a film of thickness t, 1/C per area is t/(ε ε₀) plus this one interface's inverse capacitance, and a capacitor's other interface adds its own. t counts from where the film would begin if all its atoms had the density of its middle, and each Å by which that plane is moved into the film adds 11.29/ε m²/F. A negative value only means that the film acts thinner than t. The added oxide thickness is the same quantity in Å of SiO₂. The electrode's imperfect screening is included. A small part of that, the Fermi level's rise within its bands, was worked out from its levels outside the program. Here t counts from 1.29 Å above the electrode's highest atom. Our DFT code's own output counts t from the input's dielectric_boundary, midway between the two sides, and lacks that small part, so it prints another value.", "with_relaxed_ions": {"method": "r²SCAN+rVV10, on 7×5 k-points with 0.15 eV of Gaussian smearing. A charged sheet over the film draws in 3×10¹² electrons per cm², and the values come from a straight line through the potential's change in the film. The ions relax in its field, at 0 K, with the film free along its normal and in shear but clamped in its plane. Constant forces cancel those that the first relaxation left.", "program": "Our DFT code (PAW, 500 eV)", "known_error": "The permittivity was a median of 4% from measurements at room temperature, on 39 crystals, but four of the five measured above 30 came out 18 to 110% too high. The inverse capacitance failed its check, and in trials on about 40 stacks a thicker film, a tighter relaxation or an electrode's finer k-mesh moved it by up to 0.8 m²/F, but for one that then fell into another structure.", "warnings": ["Some of these results are doubtful; see the notes after them."], "errors_from_the_lines_bend_and_any_leak_alone": {"permittivity": 0.1, "inverse_capacitance_m2_per_F": 0.3}, "static_permittivity": 6.96, "inverse_interface_capacitance_m2_per_F": -3.6, "added_oxide_thickness_A": -1.3, "notes_on_the_results": {"warnings": ["The gate stack's results may be inaccurate because the permittivity varies by 1.8% near the middle of the film. Use a thicker film of one material."]}}, "with_frozen_ions": {"method": "r²SCAN+rVV10, on 7×5 k-points with 0.15 eV of Gaussian smearing. A charged sheet over the film draws in 3×10¹² electrons per cm², and the values come from a straight line through the potential's change in the film. The ions are frozen.", "program": "Our DFT code (PAW, 500 eV)", "known_error": "The permittivity was 5% too high on average, against 36 measured crystals. This inverse capacitance wasn't compared with measurements. A k-mesh twice as fine moved it by up to 0.3 m²/F on ten electrodes. VASP repeated it within 0.5 on five of the six stacks that had a value in both codes.", "errors_from_the_lines_bend_and_any_leak_alone": {"permittivity": 0.002, "inverse_capacitance_m2_per_F": 0.05}, "electronic_permittivity": 2.21, "inverse_interface_capacitance_m2_per_F": 1.0, "added_oxide_thickness_A": 0.4}, "bulk_crystal": {"method": "The dielectric response of the film's bulk crystal in r²SCAN+rVV10, along the film's normal, at 0 K and in a fixed cell", "program": "our DFT code", "known_error": "Against measurements, the electronic value was 5% too high on average (41 crystals). The static one was a median of 5% off (43), but up to 60% too high where a mode is soft, and over three times too high in rutile.", "pressure_at_this_lattice_GPa": -0.5, "static_permittivity": 7.05, "electronic_permittivity": 2.2}, "structure": {"about": "As relaxed above. The first 33 atoms are the film's.", "cell_in_the_plane_A": [[3.837, 0.0], [0.0, 5.427]], "symbols": "Ca F F Ca F F Ca F F Ca F F Ca F F Ca F F Ca F F Ca F F Ca F F Ca F F Ca F F Al Al Al Al Al Al Al Al Al Al Al Al Al Al", "positions_A": "0.01 5.70 36.07; 1.93 1.56 36.23; 1.93 4.41 36.23; 1.93 2.98 34.39; 0.01 4.33 34.29; 0.01 1.63 34.29; 0.01 5.70 32.37; 1.93 1.63 32.41; 1.93 4.34 32.41; 1.93 2.98 30.50; 0.01 4.34 30.48; 0.01 1.63 30.48; 0.01 0.27 28.57; 1.93 1.63 28.58; 1.93 4.34 28.58; 1.93 2.98 26.67; 0.01 4.34 26.66; 0.01 1.63 26.66; 0.01 0.27 24.75; 1.93 1.63 24.75; 1.93 4.34 24.75; 1.93 2.98 22.84; 0.01 4.34 22.83; 0.01 1.63 22.85; 0.01 0.28 20.93; 1.93 1.62 20.96; 1.93 4.34 20.89; 1.93 2.96 19.02; 3.84 4.37 18.91; 0.01 1.70 19.12; 0.01 0.30 17.12; 1.93 1.32 17.49; 1.93 4.11 16.76; 1.93 1.27 6.00; 0.01 2.63 7.42; 1.93 1.27 8.91; 0.01 2.64 10.38; 1.93 1.27 11.86; 0.01 2.67 13.36; 1.93 1.30 14.56; 1.93 3.98 6.00; 0.01 5.34 7.42; 1.93 3.99 8.91; 0.01 5.34 10.38; 1.93 3.99 11.86; 0.01 5.31 13.40; 1.93 3.98 14.87"}, "run_times": ["structure search with the learned potential PET-MAD and D3 (47 atoms): 85 s on 16 vCPUs (Intel Xeon).", "r²SCAN+rVV10 relaxation of the stack in our DFT code (47 atoms): 92 s on 16 vCPUs (AMD EPYC).", "r²SCAN+rVV10 gating of the stack with frozen ions in our DFT code (47 atoms): 108 s on 16 vCPUs (AMD EPYC).", "r²SCAN+rVV10 gating of the stack with relaxed ions in our DFT code (47 atoms): 365 s on 16 vCPUs (AMD EPYC).", "r²SCAN+rVV10 dielectric response of the bulk crystal in our DFT code (3 atoms): 15 s on 16 vCPUs (AMD EPYC)."]}